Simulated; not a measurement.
{"what": "The least recoil energy that knocks SiO₃(OH) off a surface, as in sputtering and in the ion step of plasma atomic layer etching", "surface": "Si₀.₅Ge₀.₅(100)-(2×1), with one H on each dimer atom, then modified (added O: 24 in the cell, or 19.6 per nm²)", "kick": "It's given to the group SiO₃(OH), led by its Si, with ligands that it shared with its neighbours, along the outward normal. All its atoms get the same velocity, whereas a real collision usually hits one. Of a recoil of the Si alone, only 30% would be the motion of the group as a whole, so its threshold could be quite different.", "series": "Other records change the material, its ending, the modifier, its coverage, the kicked atoms or the angle.", "method": "Born–Oppenheimer molecular dynamics in plane-wave PAW DFT, with r²SCAN in VASP, a cutoff of 400 eV and no dipole correction. It has a shifted 2×2 mesh, Gaussian smearing of 0.08 eV, whose free energy it follows, and the PAW files Ge, H, O and Si.", "search": "The kicked atoms are given one common velocity, and the rest start still, at 0 K. Velocity Verlet moves them on VASP's forces, with no thermostat and a time step that keeps each move under about 0.1 Å. As bonds stretch, the electrons are solved again from spin-polarised starts, and a lower state is taken. A trial near the threshold then goes back to about where that state became the lower. The energy that it still gains is added to the outward motion of the kicked atoms and their ligands. A trial ends once the leading atom has turned back, or has come clear, with whatever it carries, by 2.5 Å more than the covalent radii's sum and at least 4 Å, or by 0.8 Å less once it's over the whole slab and pulled by under 0.2 eV/Å. One that does neither in 1.6 ps or 700 steps, or that nears the slab's next image, counts as not leaving. One that is clear counts as leaving if it has energy to spare. That is its kinetic energy along the normal, less the binding that remains and the numerical drift of the total energy, of which a hot molecule, or one with atoms that weren't kicked, is charged only its rise's share. The binding comes from the slab and the fragment calculated apart, each neutral and as it stands. Kicks are tried until one that takes it off and one that doesn't lie within 6%. That assumes that a stronger kick never does less, which can fail where the atom runs into others or can take them with it. Where that seemed likely, a weaker kick was tried too.", "limits": "This is one site and one direction, and counts only the first flight. What leaves is taken to be neutral, and the electrons stay in their lowest state that was found. Their total spin is free to change, which a real flight may be too quick for, and would then cost more. There are no vibrations, which would spread the threshold, and no spin–orbit coupling, which would lower it for a heavy open-shell atom. It isn't the ion energy at which sputtering begins, since an ion passes on only part of its energy, and that has to be turned outwards.", "check_against_measurements": "Three thresholds in r²SCAN were checked against electron-beam damage. A threshold's largest part is the energy to free an atom, which was checked by 24 elements' cohesive energies, without zero-point or spin–orbit terms. In r²SCAN those are a mean of 0.36 eV (6%) off, and the differences between elements 0.51 eV (25%), of which 94% have the right sign. The three thresholds meet the marks that were set beforehand, and those differences miss theirs, of 20%. Neither check has a surface of this sort, so it's unchecked.", "slab": "Ge₂₈H₂₄O₂₄Si₂₈, over 122 Å². The slab was cut from the bulk crystal, with 7 atomic layers and an H-capped back. The lowest 2 layers and their H are held. Of the surface before its modification: The alloy is one random arrangement, with each layer half Ge and every dimer Si–Ge, whereas Ge gathers at a real face. The modified layer is the lowest, in r²SCAN+rVV10 in our DFT code, of those that learned potentials proposed after 10,544 trial structures. A plasma leaves a layer that is less ordered, and often thicker. Its lattice is r²SCAN+rVV10's, from our DFT code. Its free atoms were relaxed in r²SCAN in VASP, to a largest force of 0.03 eV/Å.", "threshold_in_r²SCAN": {"eV": 23.4, "between_eV": [22.74, 24.05], "found": "as the middle of those two kicks, to within 2.8%", "the_Si_leaves_just_above_it_as": "SiO₂(OH)"}, "the_kicked_atoms": {"about": "In r²SCAN, before the kick. Bonds are judged by distance, up to 1.25 times the covalent radii's sum, but none is counted between a compound's cations, and only one for an H on a non-metal. Bader's charges scatter by about 0.1 e between like atoms, and divide a bond between the host's own atoms unreliably.", "kicked_mass_Da": 93.1, "depth_of_the_Si_under_the_highest_atom_Å": 2.7, "bonds_to_the_rest_Å": {"O–Ge": [1.79, 1.82], "O–Si": [1.6]}, "bonds_within_the_group_Å": {"Si–O": [1.6, 1.62, 1.63, 1.63], "O–H": [0.96]}, "Bader_charges_e": {"the_kicked_Si": 3.22, "the_whole_group": -2.09, "mean_of_the_atoms_that_hold_it": {"Ge": 1.03, "Si": 3.23}}, "the_slab's_gap_on_these_k_points_eV": 1.46}, "frozen_removal_energy": {"about": "The energy to take the kicked atoms far away with every atom frozen, theirs and the slab's, as single points on the r²SCAN structure. The slab and the free atoms are each neutral, and each the lowest that a few starting spins led to. The other methods start from r²SCAN's electronic states, and only rVV10 has long-range dispersion. Nothing relaxes, so it's more than a desorption energy.", "eV": {"r²SCAN": 14.32, "r²SCAN+rVV10": 14.7, "PBEsol": 14.1, "RPBE": 12.32, "HSE06": 14.3}, "the_methods": "agree that it costs energy", "spread_eV": 2.38, "spread_%_of_r²SCAN's": 16.6, "moments_in_r²SCAN_μB": {"free SiO₃(OH)": 3, "the slab that is left": 1.0}}, "trials_in_r²SCAN": [{"kick_eV": 20.35, "outcome": "the Si turned back", "kicked_atoms_that_the_Si_left_behind": ["O"], "after_fs": 333, "steps_calculated": 240, "highest_rise_of_the_group's_centre_Å": 5.93, "gained_by_changes_of_spin_state_eV": 0.01, "drift_of_the_total_energy_%_of_the_kick": 1.8}, {"kick_eV": 22.74, "outcome": "the Si turned back", "kicked_atoms_that_the_Si_left_behind": ["O"], "after_fs": 311, "steps_calculated": 235, "highest_rise_of_the_group's_centre_Å": 6.19, "gained_by_changes_of_spin_state_eV": 0.02, "drift_of_the_total_energy_%_of_the_kick": 1.7}, {"kick_eV": 24.05, "outcome": "SiO₂(OH) leaves", "kicked_atoms_that_the_Si_left_behind": ["O"], "after_fs": 175, "steps_calculated": 129, "highest_rise_of_the_group's_centre_Å": 6.68, "kinetic_energy_along_the_normal_eV": 2.86, "binding_that_remains_eV": 0.48, "spare_eV": 2.35, "gained_by_changes_of_spin_state_eV": 0.02, "drift_of_the_total_energy_%_of_the_kick": 0.1}, {"kick_eV": 25.44, "outcome": "SiO₂(OH) leaves", "kicked_atoms_that_the_Si_left_behind": ["O"], "after_fs": 135, "steps_calculated": 100, "highest_rise_of_the_group's_centre_Å": 6.09, "kinetic_energy_along_the_normal_eV": 5.16, "binding_that_remains_eV": 0.36, "spare_eV": 4.79, "gained_by_changes_of_spin_state_eV": 0.01, "drift_of_the_total_energy_%_of_the_kick": 0.0}], "the_slowest_flight_that_left": {"about": "In r²SCAN, after the kick of 24.05 eV. The rise, the kinetic energy and the pull are along the normal, for the centre of mass of the kicked atoms with any ligands that hung on them, less any that have broken away. Their moment is that within the PAW spheres, which hold only part of it.", "columns": ["fs", "rise_Å", "kinetic_energy_eV", "the_cell's_potential_energy_eV", "pull_back_eV_per_Å", "moment_μB"], "rows": [[7.63, 0.53, 21.36, 2.43, 8.19, 0.0], [15.25, 1.01, 17.03, 5.77, 9.3, 0.0], [24.66, 1.53, 12.32, 9.26, 8.92, 0.0], [35.09, 2.0, 8.12, 11.42, 8.7, 0.0], [49.54, 2.51, 4.78, 11.61, 0.26, 0.22], [64.5, 3.0, 4.76, 12.48, 5.26, 0.11], [72.0, 3.57, 5.19, 13.78, 1.52, 0.03], [85.5, 4.04, 4.58, 14.41, 1.02, 0.32], [99.83, 4.52, 4.14, 13.27, 0.91, 0.4], [115.36, 5.0, 3.7, 14.36, 0.89, 0.35], [132.89, 5.52, 3.3, 12.81, 0.64, 0.45], [150.89, 6.03, 3.05, 13.12, 0.44, 0.48], [168.87, 6.52, 2.89, 14.05, 0.28, 0.53]], "hardest_pull_eV_per_Å": 9.3, "at_a_rise_of_Å": 1.01, "as_SiO₂(OH)_comes_clear": {"angle_from_the_normal_deg": 23, "kinetic_energy_of_its_sideways_motion_eV": 0.5, "kinetic_energy_of_its_rotation_and_vibration_eV": 2.01, "kinetic_energy_of_the_slab_eV": 5.78, "largest_move_of_an_atom_of_the_slab_Å": 2.25}}, "tests_of_the_method": {"The frozen removal energy in r²SCAN on a Γ-centred 3×3 mesh": {"eV": 14.32, "difference_eV": 0.0, "difference_%": 0.0}}, "structure": {"about": "In Å, with atoms counted from 0.", "cell": [[11.067, 0.0, 0.0], [0.0, 11.067, 0.0], [0.0, 0.0, 27.0]], "symbols": ["Si", "Si", "Ge", "Si", "Ge", "Si", "Ge", "Ge", "Ge", "Si", "Ge", "Si", "Si", "Si", "Ge", "Ge", "H", "H", "H", "H", "H", "H", "H", "H", "H", "H", "H", "H", "H", "H", "H", "H", "Si", "Ge", "Ge", "Si", "Si", "Si", "Si", "Ge", "Ge", "Ge", "Ge", "Ge", "Ge", "Si", "Ge", "Si", "Ge", "H", "H", "H", "O", "H", "O", "O", "O", "O", "H", "O", "O", "Si", "Si", "Si", "Si", "Si", "Si", "Ge", "H", "H", "O", "O", "O", "O", "O", "O", "O", "H", "O", "O", "Ge", "Si", "Ge", "Ge", "Si", "Ge", "Si", "Si", "Si", "Si", "Si", "Ge", "Ge", "O", "O", "O", "O", "O", "O", "O", "Ge", "Ge", "Ge", "O"], "positions": [[8.3, 5.533, 2.959], [0.0, 8.3, 2.959], [8.3, 0.0, 2.959], [0.0, 2.767, 2.959], [2.767, 5.533, 2.959], [5.533, 8.3, 2.959], [2.767, 0.0, 2.959], [5.533, 2.767, 2.959], [9.683, 4.15, 4.343], [1.383, 6.917, 4.343], [9.683, 9.683, 4.343], [1.383, 1.383, 4.343], [4.15, 4.15, 4.343], [6.917, 6.917, 4.343], [4.15, 9.683, 4.343], [6.917, 1.383, 4.343], [7.483, 4.721, 2.046], [9.133, 6.326, 2.044], [0.831, 9.102, 2.049], [10.237, 7.505, 2.044], [7.467, 10.225, 2.018], [9.121, 0.841, 2.006], [10.257, 1.954, 2.036], [0.807, 3.582, 2.037], [3.584, 6.371, 2.0], [1.93, 4.685, 2.029], [6.342, 9.119, 2.042], [4.724, 7.488, 2.036], [1.928, 10.234, 2.017], [3.598, 0.842, 2.015], [6.372, 3.599, 2.017], [4.704, 1.916, 2.021], [0.074, 5.563, 5.686], [2.729, 8.3, 5.792], [11.039, 0.018, 5.704], [2.812, 2.725, 5.719], [5.58, 11.035, 5.711], [1.557, 4.265, 6.998], [1.26, 9.669, 7.091], [4.17, 1.208, 7.137], [6.95, 9.687, 7.139], [2.685, 5.567, 8.699], [11.141, 8.279, 8.64], [8.358, 11.056, 8.655], [1.329, 6.886, 10.314], [9.993, 9.908, 10.017], [8.854, 9.364, 12.041], [10.773, 7.373, 13.666], [2.528, 8.771, 13.241], [9.633, 2.164, 12.265], [3.384, 8.878, 14.485], [7.344, 6.069, 13.932], [0.044, 10.871, 10.774], [-0.26, 11.782, 13.13], [1.921, 12.317, 9.108], [5.267, 9.202, 9.868], [1.332, 7.482, 13.437], [0.66, 3.237, 10.048], [10.538, 7.108, 15.092], [3.57, 8.548, 11.804], [10.046, 8.756, 13.242], [2.571, 11.008, 8.399], [4.002, 9.691, 10.741], [1.977, 2.303, 10.338], [6.763, 5.099, 13.0], [5.366, 0.826, 12.392], [0.759, 11.366, 12.167], [4.091, 3.818, 12.513], [8.139, 10.464, 12.815], [2.753, 3.997, 13.244], [2.866, 9.95, 9.617], [7.671, 3.761, 12.876], [4.691, 2.182, 12.915], [4.315, 11.099, 11.437], [6.728, 1.022, 11.546], [1.7, 12.643, 11.76], [5.623, -0.17, 13.659], [5.983, 0.209, 14.466], [1.681, 10.267, 12.877], [5.235, 4.822, 13.453], [5.484, 5.566, 5.766], [8.271, 8.317, 5.678], [8.236, 2.79, 5.811], [4.145, 6.978, 7.324], [6.671, 4.047, 7.166], [9.779, 7.073, 6.994], [9.546, 1.243, 7.065], [5.712, 8.307, 8.582], [8.868, 5.645, 8.554], [0.092, 3.413, 8.523], [7.406, 6.902, 10.728], [10.422, 5.339, 11.221], [8.846, 3.292, 11.563], [6.753, 7.279, 9.303], [9.958, 4.474, 8.736], [-0.568, 2.009, 8.145], [10.134, 6.136, 12.819], [8.847, 6.287, 10.125], [7.457, 4.919, 8.32], [7.625, 8.08, 11.769], [5.451, 2.647, 8.664], [3.817, 3.813, 10.069], [7.35, 1.817, 10.033], [6.64, 5.713, 11.466]], "held_atoms": [0, 1, 2, 3, 4, 5, 6, 7, 8, 9, 10, 11, 12, 13, 14, 15, 16, 17, 18, 19, 20, 21, 22, 23, 24, 25, 26, 27, 28, 29, 30, 31], "kicked_atoms": [65, 76, 77, 72, 74, 73], "direction_of_the_kick": [0, 0, 1], "moves_of_over_0.2_Å_by_the_end_of_the_trial_at_24.05_eV": {"Ge 34": [0.21, -0.08, 0.19], "Si 37": [0.09, 0.05, 0.18], "Si 38": [0.12, 0.09, 0.29], "Ge 39": [0.09, 0.21, 0.0], "Ge 41": [0.37, -0.12, 0.23], "Si 45": [-0.01, 0.11, 0.21], "Ge 48": [-0.04, 0.05, -0.21], "H 49": [-0.19, -0.15, 0.14], "H 50": [-0.55, -0.37, 0.01], "H 51": [-0.36, -0.3, 0.49], "O 52": [0.04, -0.1, 0.28], "H 53": [-0.22, -0.1, 0.26], "O 54": [-0.09, 0.23, 0.23], "O 55": [-0.33, -0.91, -0.05], "O 56": [-0.27, 0.24, -0.7], "O 57": [0.02, 0.28, 0.25], "H 58": [0.5, 0.27, -0.02], "O 59": [-1.17, -0.31, -1.21], "O 60": [-0.16, 0.19, 0.23], "Si 61": [0.09, 0.34, 0.21], "Si 62": [-0.32, -0.65, -0.19], "Si 63": [-0.09, 0.19, 0.34], "Si 64": [-0.24, -0.22, 0.35], "Si 65": [-0.32, 1.27, 6.88], "Si 66": [-0.13, 0.01, 0.33], "Ge 67": [0.32, -1.19, 1.86], "H 68": [-0.32, 0.01, -0.1], "H 69": [0.5, -0.76, 2.06], "O 70": [0.44, 0.51, 0.21], "O 72": [0.78, -0.59, 4.94], "O 73": [-0.42, -2.01, 0.8], "O 74": [-1.25, 0.31, 8.98], "O 75": [-0.35, 0.16, 0.21], "O 76": [-1.93, 3.15, 5.87], "H 77": [-2.6, 3.68, 5.09], "O 78": [0.07, 0.23, 0.28], "O 79": [-0.16, -0.55, 0.31], "Si 86": [0.18, 0.04, 0.11], "Si 87": [0.29, -0.28, 0.01], "Si 88": [0.05, 0.1, 0.25], "Si 89": [0.08, 0.13, 0.21], "Si 90": [-0.03, -0.18, 0.32], "Ge 91": [-0.09, -0.06, 0.4], "Ge 92": [-0.25, -0.2, 0.11], "O 93": [0.28, -0.19, 0.14], "O 94": [0.17, 0.22, 0.17], "O 95": [0.03, 0.17, 0.14], "O 96": [-0.24, 0.18, 0.21], "O 97": [-0.06, -0.28, 0.37], "O 98": [0.21, -0.04, -0.03], "Ge 101": [0.18, -0.06, 0.28], "Ge 102": [-0.28, -0.32, 0.4], "O 103": [-0.2, 0.02, 0.43]}}, "run_times": ["r²SCAN relaxation in VASP (104 atoms): 1,982 s on 32 vCPUs (AMD EPYC).", "single point in VASP (r²SCAN), 6 runs (98 to 104 atoms): 158 to 913 s each on 32 vCPUs (AMD EPYC, Intel Xeon).", "single points of a free atom or molecule in VASP, in several spin states (r²SCAN), 3 runs (5 to 6 atoms): 69 to 155 s each on 16 vCPUs (AMD EPYC, Intel Xeon).", "a leg of a r²SCAN trajectory in VASP, 41 runs (104 atoms): 2,478 to 6,147 s each on 32 vCPUs (AMD EPYC, Intel Xeon).", "single points in VASP (r²SCAN, r²SCAN+rVV10, PBEsol, RPBE), 2 runs (98 to 104 atoms): 266 to 458 s each on 32 vCPUs (Intel Xeon).", "single points of a free atom or molecule in VASP, in several spin states (r²SCAN, r²SCAN+rVV10, PBEsol, RPBE) (6 atoms): 244 s on 16 vCPUs (Intel Xeon).", "r²SCAN single point in VASP, with Bader's charges by critic2 (104 atoms): 145 s on 32 vCPUs (AMD EPYC).", "single points in VASP (r²SCAN, HSE06), 2 runs (98 to 104 atoms): 1,777 to 3,257 s each on 32 vCPUs (AMD EPYC).", "single points of a free atom or molecule in VASP, in several spin states (r²SCAN, HSE06) (6 atoms): 315 s on 16 vCPUs (AMD EPYC)."]}